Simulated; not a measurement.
{"formula": "GdAg2", "space_group": "I4/mmm", "property": "relaxed structure and ground state", "method": {"name": "BLYP", "program": "dft", "in_general": "The crystal is relaxed with density functional theory in a plane-wave PAW code, using BLYP, a GGA functional, with spin. DFT starts from a learned potential's guess (PET-MAD or PET-OMat) where that lies near the starting structure, and from the starting structure too where the guess goes far. A few collinear magnetic orders are tried wherever a moment survives, and the relaxation keeps the starting symmetry unless such an order lowers it. All this is at 0 K, for perfectly ordered crystals, without zero-point energy, spin–orbit coupling, a Hubbard U or long-range dispersion forces."}, "structure": {"cell": {"a": 3.898, "c": 9.457}, "sites": [["Gd", "2a", 0, 0, 0], ["Ag", "4e", 0, 0, 0.3328]], "relaxed_in": "BLYP", "starting_structure": "a measured one from the Crystallography Open Database", "before_relaxation": {"space_group": "I4/mmm", "cell": {"a": 3.743, "c": 9.352}, "sites": [["Gd", "2a", 0, 0, 0], ["Ag", "4e", 0, 0, 0.327]]}}, "values": {"volume_Å3_per_atom": 23.94, "density_g_per_cm3": 8.62, "formation_energy_eV_per_atom": -0.364, "band_gap_eV": 0.0, "magnetic_order": "antiferromagnetic", "net_spin_moment_μB_per_formula_unit": 0.0, "largest_atomic_spin_moment_μB": 6.94}, "measured": ["Measured at an unlisted temperature: a = 3.743 Å and c = 9.352 Å (Gignoux et al., Journal of Magnetism and Magnetic Materials, 1991; COD 1509804). The relaxed volume is 9.7% larger. In the measured cell, the relaxed fractional coordinates put every atom within 0.06 Å of its measured place."], "notes_on_the_results": {"notes": ["Relaxed GdAg₂: space group I4/mmm, 3 atoms in the primitive cell, 23.94 Å³ per atom, 8.62 g/cm³", "Neighbours: Gd has 10 Ag (2 at 3.15 and 8 at 3.18 Å). Ag has 5 Gd (1 at 3.15 and 4 at 3.18 Å) and 5 Ag (1 at 3.16 and 4 at 3.17 Å). The shortest Gd–Gd distance is 3.90 Å.", "Formation energy: −0.364 eV per atom, from hcp Gd (space group P6_3/mmc, antiferromagnetic in BLYP, unlike the real metal) and fcc Ag (space group Fm-3m).", "Magnetism: antiferromagnetic, with no net moment. Spins are opposed in all of the Gd–Gd pairs at 3.90 Å and in half at 5.47 Å. The spins form alternating (110) layers, 2.8 Å apart. The moments within atomic spheres, whose radii are about 0.4 of each atom's shortest bond and so grow with it, are Gd ±6.94 μB.", "This is the lowest state found from four collinear starts. On the structure relaxed from parallel spins, rougher runs with fewer k-points give the states these energies in meV per Gd, by the share of Gd–Gd pairs that are opposed: this order (all at 3.90 Å, half at 5.47 Å and none at 5.51 Å), −7.9; half at 3.90 Å, half at 5.47 Å and all at 5.51 Å, −0.6; parallel, 0; none at 3.90 Å, all at 5.47 Å and none at 5.51 Å, +0.4. With the full k-points, and relaxed only where that promised a gain, this state lies 7.7 meV per Gd below parallel spins. This order promised next to none, so its structure is the one to which the parallel start relaxed.", "Band gap (BLYP): none, so it is a metal. The density of states at the Fermi level, averaged over about 0.1 eV, is 0.73 per eV per atom."]}, "run_times": {"this_calculation": ["BLYP single point, 5 runs (spin-polarised): from 3 s (3 atoms, 147 k-points) to 8 s (6 atoms, 256 k-points, light settings) on 4 vCPUs (AMD EPYC), summing to 31 s.", "BLYP single point (6 atoms, 1,728 k-points, spin-polarised): 45 s on 16 vCPUs (Intel Xeon).", "BLYP relaxation (3 atoms, 576 k-points, spin-polarised, 6 steps): 9 s on 4 vCPUs (AMD EPYC).", "BLYP relaxation, 2 runs (3 atoms, spin-polarised, 5 steps): 8 s (3,087 k-points) and 9 s (3,456 k-points) on 16 vCPUs (AMD EPYC).", "BLYP single point with band energies (6 atoms, 1,728 k-points, bands at 240 k-points, spin-polarised): 16 s on 16 vCPUs (AMD EPYC).", "Together these used 23 vCPU-minutes."]}}